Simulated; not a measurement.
{"formula": "ZrPdZn2", "space_group": "P2_1/m", "property": "optical response and colour of a metal", "method": {"name": "r²SCAN", "program": "dft", "known_error": "In our tests on 21 metals, its reflectance near 633 nm missed the measured one by 4 percentage points in the median, but by 19 to 28 in copper, TiN and AuAl₂, and in an earlier test by 38 in VN."}, "notes": ["The spectrum is that of independent particles, without local fields or spin–orbit coupling. The free electrons' damping isn't calculated, but taken as 0.1 eV. The transitions between bands are smeared by 0.1 eV, and their lifetimes, which would smooth peaks and dips, are left out.", "A reflectance is a flat surface's at normal incidence, and the colour is that of its mirror reflection in daylight. They and ε are means over polarisations. The film is free-standing and has that mean ε, and the sunlight is AM1.5G. The sphere is far smaller than the wavelength, and a value for a range is a mean over photon energy. The dip is the lowest clear local minimum from 390 to 750 nm, and its place is only rough.", "The lowest plasmon is taken as the first energy at which ε₁ rises through zero with an ε₂ under 2, or under 5 if that zero is sharp. The strongest peak of energy loss can lie far higher. Over 8 eV ε₁ often grazes zero, so the plasmon can be many eV wide, and another zero could have counted. Its energy hasn't been tested against measurement."], "values": {"unscreened_plasma_energy_of_free_electrons_eV": 3.9, "least_unscreened_plasma_energy_over_polarisations_eV": 3.71, "polarisation_of_plasmon_and_onset": "none, as they are those of the mean ε", "lowest_plasmon_eV": 13.83, "interband_onset_eV": null, "reflectance_percent": {"450 nm": 54, "550 nm": 57, "633 nm": 53, "650 nm": 53}, "permittivity_at_633_nm": {"ε1": -1.1, "ε2": 20}, "dip_in_reflectance": {"wavelength_nm": 650, "reflectance_percent": 53}, "interband_ε2": {"0.5 eV": 78, "0.75 eV": 47, "1 eV": 38, "1.25 eV": 29, "1.5 eV": 23, "2 eV": 20, "3 eV": 11, "5 eV": 8.1}, "plasmonic_quality_−ε1/ε2_at_633_nm": 0.05, "colour_CIELAB": {"L*": 79, "a*": -2, "b*": 3, "C*": 3}, "sunlight_absorbed_by_an_opaque_piece_percent": 39, "daylight_through_a_10_nm_film_percent": 24, "width_of_hyperbolic_range_eV": 0.0, "absorption_of_a_small_sphere_in_water_um2_per_um3": {"400 to 700 nm": 17, "700 to 1350 nm": 5.7}, "mean_interband_ε2_from_800_to_2500_nm": 39}, "structure": {"cell": {"a": 4.304, "b": 6.506, "c": 5.148, "beta": 114.35}, "sites": [["Zr", "2e", 0.0844, 0.25, 0.1679], ["Pd", "2e", 0.7949, 0.25, 0.5872], ["Zn", "4f", 0.3751, 0.0559, 0.749]], "relaxed_in": "r²SCAN", "starting_structure": "a calculated one from the Alexandria database"}, "ground_state": {"method": "r²SCAN", "program": "dft", "energy_above_hull_meV_per_atom": 52, "magnetic_order": "none"}, "notes_on_the_results": {"notes": ["The free electrons' plasma energy is 3.90 eV (4.1 along a, 3.9 perpendicular to the ab plane and 3.7 along b). The mean ε₁ first rises through zero at 4.35 eV, but with an ε₂ of 8.1 that is too damped to count as a plasmon. The lowest zero that is sharp, or has little loss, is the plasmon at 13.83 eV.", "Up to 8 eV, the mean ε₂ of the transitions between bands has a local peak of 9.8 at 5.6 eV. It is already over 1 at 0.3 eV, the lowest energy that is looked at, so no onset is given. A clear window, in which it stays under 1 just above the plasmon, is looked for only where the plasmon lies under 5 eV.", "At 633 nm, by axis, ε is −5.2 + 29i perpendicular to the ab plane, −2.4 + 16i along a and 4.4 + 14i along b. Depending on the polarisation, the reflectance runs from 43 to 63%, a contrast of 20 points.", "Between 0.5 and 5 eV, a small sphere of it in water absorbs with its most prominent peak at 4.76 eV, where its cross-section for each volume is 56 μm² per μm³ and ε is −0.33 + 6.6i for the polarisation that absorbs most. The sphere's plasmon needs ε₁ near −3.5 and a small ε₂.", "From 1.81 eV to 3.03 eV, ε₁ is negative for one polarisation and positive for another, and that is the widest of several such stretches. But to count as hyperbolic it has to be larger in size than ε₂ in both, and no such range is 0.05 eV wide. Within that stretch it comes nearest at 2.08 eV, where ε is −8.3 + 30i perpendicular to the ab plane and 4.5 + 17i along b.", "The remaining notes are on the crystal's structure and ground state.", "The crystal's structure is within 0.1 Å of space group Cmcm."]}, "run_times": {"this_property": ["r²SCAN single point with independent-particle optics (8 atoms, 540 k-points, 270-point k-mesh for the optics, 116 bands, k·p interpolation between the k-points): 2.9 min on 4 vCPUs (Intel Xeon)."]}}